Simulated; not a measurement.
{"formula": "GaP", "space_group": "F-43m", "property": "the elastic constants, and the bulk, shear and Young's moduli", "method": {"name": "small strains, starting from the crystal as relaxed in RPBE", "program": "our DFT code", "run_in": "RPBE", "as_run": ["Our DFT code strained the relaxed crystal, in RPBE."], "in_general": "The cell is strained slightly along each independent direction, its atoms are relaxed, and the elastic constants are read from the stresses, in the ground state's own method and magnetic order. The moduli are Hill's means for a dense polycrystal at 0 K. They say how a perfect crystal gives at first, and nothing of when it yields or breaks. Our DFT code, VASP or ABINIT gives the forces and stresses, and our own scripts fit the constants to them. Outside our DFT code they also relax the atoms, and they correct VASP's stress for its cutoff."}, "notes": ["Our DFT code strained the relaxed crystal, in RPBE."], "structure": {"cell": {"a": 5.555}, "sites": [["Ga", "4a", 0, 0, 0], ["P", "4c", 0.25, 0.25, 0.25]], "relaxed_in": "RPBE", "starting_structure": "a measured one from the Crystallography Open Database"}, "values": {"bulk_modulus_in_GPa": 71, "shear_modulus_in_GPa": 50, "Young's_modulus_in_GPa": 121}, "notes_on_the_results": {"notes": ["Elastic constants in GPa (atoms relaxed under strains of about 1%): C₁₁ = 119, C₁₂ = 47.2, C₄₄ = 62.3.", "A polycrystal, by Hill's mean: bulk modulus 71.0 GPa, shear modulus 49.8 GPa, Young's modulus 121 GPa, Poisson's ratio 0.22."]}, "run_times": {"this_calculation": ["Our DFT code, RPBE relaxation in a fixed cell for the elastic constants, 2 runs (2 atoms, 432 k-points, 3 steps): 3 to 4 s each on 4 vCPUs (Intel Xeon)."]}}